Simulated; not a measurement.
{"formula": "BeB2C2", "space_group": "Pmmn", "property": "Bader charges", "method": {"name": "r²SCAN, with Bader's analysis of the density", "program": "our DFT code", "known_error": "In our tests on over 100 crystals, our DFT code's and VASP's mean charges of an element differed by 0.01 e in the median, and by about 0.3 e at most, in perchlorates, where our DFT code's match a calculation with all the electrons."}, "notes": ["Sites are numbered by element in the order of the structure's list, and are given only where an element's atoms differ by 0.05 e or more.", "A Bader charge is not an oxidation state: in a salt it's usually smaller, and in an alloy it also counts how the atoms share the space.", "Our own script averages the atoms' charges, and gives any maximum of the density on a bond between two like atoms of a non-metal or metalloid to those atoms."], "caution": "The crystal's structure or ground state is in some doubt; see the notes after the results.", "structure": {"origin_choice": 2, "cell": {"a": 5.414, "b": 6.134, "c": 4.684}, "sites": [["Be", "4e", 0.25, 0.0465, 0.182], ["B", "2a", 0.25, 0.25, 0.5204], ["B", "2b", 0.25, 0.75, 0.5021], ["B", "4f", 0.5017, 0.25, 0.007], ["C", "2a", 0.25, 0.25, 0.8547], ["C", "2b", 0.25, 0.75, 0.1671], ["C", "4f", 0.0071, 0.25, 0.3384]], "relaxed_in": "r²SCAN", "starting_structure": "a calculated one from the Materials Project"}, "values": {"mean_charges_e": {"Be": 1.68, "B": 1.91, "C": -2.75}, "charges_of_unlike_sites_e": {"B1": 1.89, "B2": 2.0, "B3": 1.88, "C1": -2.69, "C2": -2.92, "C3": -2.7}, "mean_basin_volumes_Å3": {"Be": 1.8, "B": 2.8, "C": 15.8}}, "ground_state": {"method": "r²SCAN", "program": "our DFT code", "energy_above_hull_meV_per_atom": 12, "magnetic_order": "none"}, "notes_on_the_results": {"notes": ["The remaining notes are on the crystal's structure and ground state.", "In r²SCAN, a gap as narrow as this crystal's is often half the real one, or less."]}, "run_times": {"this_property": ["Our DFT code, r²SCAN single point with Bader charges (20 atoms, 240 k-points): 53 s on 4 vCPUs (AMD EPYC)."]}}